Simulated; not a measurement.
{"formula": "BaSO4", "space_group": "Pnma", "property": "second-order optical susceptibility", "method": {"name": "the symmetry of the structure as r²SCAN relaxed it, within 0.03 Å", "program": "dft", "known_error": "It is exact for that structure, but the relaxation can lose a weak distortion, and can't find one that the starting structure's symmetry forbids."}, "notes": ["The remaining notes are on the crystal's structure and ground state.", "The gap in r²SCAN is typically 20 to 30% too narrow, by our tests."], "caution": "The crystal's structure or ground state is in some doubt; see the notes after the results.", "values": {"powder_d_pm_per_V": 0.0, "largest_d_with_pump_and_harmonic_polarised_alike_pm_per_V": 0.0}, "structure": {"cell": {"a": 8.905, "b": 5.454, "c": 7.177}, "sites": [["Ba", "4c", 0.1845, 0.25, 0.1577], ["S", "4c", 0.0635, 0.25, 0.6906], ["O", "4c", 0.1851, 0.25, 0.5502], ["O", "4c", 0.4135, 0.25, 0.8942], ["O", "8d", 0.0807, 0.0291, 0.8115]], "relaxed_in": "r²SCAN", "starting_structure": "a calculated one from the Materials Project"}, "ground_state": {"method": "r²SCAN", "program": "dft", "energy_above_hull_meV_per_atom": 0, "magnetic_order": "none"}, "notes_on_the_results": {"notes": ["It is zero, since the crystal has an inversion centre.", "The remaining notes are on the crystal's structure and ground state.", "The crystal's relaxation began in space group P2_12_12_1 with 24 atoms in the primitive cell, and ended within 0.03 Å of the higher symmetry of space group Pnma.", "Learned potentials relaxed some other structures of this formula and put them higher, and DFT didn't calculate them, so one may still be lower."]}}